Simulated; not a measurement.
{"formula": "ScFeCo2Sb2", "space_group": "Pmn2_1", "property": "magnetocrystalline anisotropy and orbital moments", "method": {"name": "r²SCAN with spin–orbit coupling, in the projected form, by second variation, summed by tetrahedra, without the spins' canting", "program": "dft", "known_error": "On 20 ferromagnetic metals in our tests, given their measured structures and orders, it had the measured easy direction for 16 and the anisotropy constant within a factor of two for 10, but another order can reverse its sign. r²SCAN has no unique form for spins that can tilt. On 60 random magnets with small cells, in the DFT code but with smearing, older PAW data and coarser k-meshes, the spin–orbit part in its multicollinear form, which we trust less, differed from the projected form's by a median of 21%, and had the other sign for 6."}, "notes": ["The anisotropy field is 2K/M, the magnetic hardness is √(K/μ₀M²), and the bound on the energy product is for a coercivity as large as that field.", "The anisotropy is for 0 K, and includes the dipolar energy. We haven't tested the orbital moments against measurements.", "An element's sites are numbered as they come in the structure.", "The remaining notes are on the crystal's structure and ground state.", "r²SCAN puts the magnetic metals Cr, Fe and Co too low in energy beside many of their compounds, so one that has been made can seem unstable, most of all where that element is among its competing phases.", "r²SCAN can give a metal moments that are too large, or that the real one lacks, and can choose the wrong order."], "structure": {"cell": {"a": 4.205, "b": 8.298, "c": 5.937}, "sites": [["Sc", "2a", 0, 0.121, 0], ["Fe", "2a", 0, 0.6185, 0.0116], ["Co", "2a", 0, 0.3894, 0.2674], ["Co", "2a", 0, 0.8574, 0.2461], ["Sb", "2a", 0, 0.1323, 0.4997], ["Sb", "2a", 0, 0.6249, 0.5237]], "relaxed_in": "r²SCAN", "starting_structure": "a calculated one from the Open Quantum Materials Database"}, "values": {"anisotropy_constant_MJ_per_m3": 0.27, "anisotropy_energy_meV_per_magnetic_atom": 0.087, "easy_axis": "a", "hard_axis": "b", "direction_is_clear_of_the_k_point_error": true, "anisotropy_field_T": 2.0, "magnetic_hardness_parameter": 1.72, "bound_on_the_energy_product_kJ_per_m3": 23, "spin_magnetisation_T": 0.34, "orbital_moments_μB": {"spins along a": {"Sc": -0.003, "Fe": 0.066, "Co1": 0.019, "Co2": 0.041, "Sb1": 0.003, "Sb2": 0.005}, "spins along c": {"Sc": -0.002, "Fe": 0.064, "Co1": 0.024, "Co2": 0.026, "Sb1": 0.002, "Sb2": 0.006}}}, "ground_state": {"method": "r²SCAN", "program": "dft", "energy_above_hull_meV_per_atom": 165, "magnetic_order": "ferrimagnetic"}, "notes_on_the_results": {"notes": ["Spin–orbit coupling is added to the collinear state by second variation. In r²SCAN the spin moments within atomic spheres are Sc −0.04, Fe 3.04, Co1 0.62, Co2 −0.37 μB. The magnetic atoms are taken to be those of Fe and Co1.", "The easiest direction is a. Spins along c cost 0.087 meV per magnetic atom more, and along b, the hardest, 0.181. The barrier between the first two is K = 0.268 MJ/m³, to within about 0.028 from the k-points and how they are summed.", "In meV per magnetic atom, the energy along c less that along a is made of +0.082 from spin–orbit coupling in second variation with smearing, −0.002 from removing the smearing and +0.007 from the dipolar fields between the atoms (without a sample's shape). Half the change in each element's spin–orbit energy is Sc −0.002, Fe +0.009, Co +0.082, Sb −0.013. That splits what two elements cause together equally between them, and would add up to the first part if second order were exact.", "Orbital moments are means over a site's atoms, projected on orthogonalised (Löwdin) atomic orbitals, in second variation, and positive where parallel to the atom's spin.", "The dipolar part is summed over the spin density of the run without spin–orbit coupling. It leaves out each atom's field on itself, taking an atom to be all the points that lie nearest to it.", "In its projected form, r²SCAN sees the spin density only along the direction that is being tested, so a tilt of the spins away from that direction has no exchange field. Symmetry lets the spins cant when they lie along some of these directions. The projected form leaves out the energy of that canting, which can exceed the whole anisotropy, and reverse its sign.", "The finest k-mesh has 2,000 points. The directions' energies are summed on it by tetrahedra, which have no smearing but converge more slowly with the k-mesh. The density, the spin and orbital moments and the elements' shares have a Gaussian smearing of 0.1 eV. The PAW data and the cutoff, of 561 eV, are the defaults of the DFT code."]}, "run_times": {"this_property": ["r²SCAN single point (12 atoms, 250 k-points, spin-polarised): 47 s on 8 vCPUs (Intel Xeon).", "NumPy and SciPy, dipolar sum over the spin density: 5 s on 8 vCPUs (Intel Xeon).", "r²SCAN single point with force-theorem magnetic anisotropy, continued from the converged state (12 atoms, 250 k-points, 2,000-point k-mesh for the non-self-consistent bands, spin-polarised): 6.0 min on 8 vCPUs (Intel Xeon).", "Together these used 55 vCPU-minutes."]}}